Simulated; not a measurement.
{"formula": "Rb2SrThS4", "space_group": "P2/m", "property": "point defect", "of": {"defect": "Rb on Sr's site"}, "method": {"name": "DD-RSH-CAM supercell at one k-point, with the atoms held where r²SCAN+rVV10 left them after a search in PBEsol, and corrected for its size", "program": "VASP 6.6.1, with our DFT code for the band gap and the permittivities, and pydefect 0.10.1 for the correction"}, "notes": ["Charges from +3 to −1 were calculated, in a supercell of 48 atoms whose images lie 11.3 Å apart. There, at one mean-value k-point, away from Γ, VASP relaxed 15 defect structures with PBEsol, and then, with r²SCAN+rVV10, the best at each charge that the defect held. A relaxation stops, often at its first step in the second functional, once it is predicted to gain under 4 meV more in the first or 8 meV in the second, and that gain is counted. One that runs out of steps may have up to 50 meV left. The size correction (after Kumagai and Oba) uses a static permittivity of 7.2 to 12.3 by axis.", "This Rb has no valence electron left to give once the defect's charge is −1, so at +1 the further holes are on the host's atoms. Only the nearest neighbours are listed, so longer bonds may be left out.", "The remaining notes are on the crystal's structure and ground state.", "The gap in r²SCAN+rVV10 is typically 20 to 30% too narrow, by our tests."], "caution": "Some of these results are doubtful; see the notes after them.", "values": {"host_band_gap_eV": 4.04, "stable_charges": [1, -1], "further_charges_may_be_stable": true, "transition_levels": [{"charges": "+1/-1", "above_valence_band_eV": 1.03, "below_conduction_band_eV": 3.01}]}, "structure": {"cell": {"a": 7.405, "b": 4.277, "c": 7.987, "beta": 107.87}, "sites": [["Rb", "1a", 0, 0, 0], ["Rb", "1e", 0.5, 0.5, 0], ["Sr", "1f", 0, 0.5, 0.5], ["Th", "1g", 0.5, 0, 0.5], ["S", "2m", 0.2556, 0, 0.701], ["S", "2n", 0.2831, 0.5, 0.3007]], "relaxed_in": "r²SCAN+rVV10", "starting_structure": "a calculated one from the Alexandria database"}, "ground_state": {"method": "r²SCAN+rVV10", "program": "our DFT code", "energy_above_hull_meV_per_atom": 1, "magnetic_order": "none"}, "notes_on_the_results": {"notes": ["VASP then ran DD-RSH-CAM on four of the defect's structures and on the perfect cell, with the atoms held. Those are the states that were stable in r²SCAN or might become so, and the hybrid hasn't tested any other charge. The valence-band top is the perfect cell's highest level, moved by r²SCAN's step from its k-point to the true top, and the gap of 4.0 eV is DD-RSH-CAM's by our DFT code. These values leave out spin–orbit coupling, which hardly changes the ground state's gap. DD-RSH-CAM's share of exact exchange falls from 100% at short range to 24% at long range, which is the inverse of the crystal's electronic permittivity, and is half way between at 0.4 Å. Where a band edge is made of f levels, DD-RSH-CAM's gap can be far too wide. In our tests of CeO₂ and ThO₂, whose f shells are empty, it is 5.0 and 7.3 eV, where HSE06 gives 3.6 and 6.1.", "As the Fermi level rises through the gap, the defect's charge goes from +1 to −1. (+1/−1) lies 1.03 eV above the valence-band top and 3.01 eV below the conduction-band bottom. It takes more than one electron at once (negative U), and there the charge 0 lies 0.11 eV higher.", "Counting from the valence-band top, the study from r²SCAN+rVV10's energies, in HSE06's gap of 3.2 eV, has (0/−1) at 0.81 eV. That puts (0/−1) 2.39 eV below HSE06's conduction-band bottom. That study's energy at a charge of 0 isn't plain r²SCAN's, whose self-interaction tends to spread a carrier. The trapped hole's energy is taken from its orbital, as calculated in the same structure without that carrier.", "At a charge of −1, it has 6 S at 3.14 to 3.20 Å, where Sr had 6 S at 2.98 Å. At a charge of +1, it has 6 S at 2.99 to 3.16 Å, where Sr had 6 S at 2.98 Å, and lies 0.6 Å off the site, and 2 S atoms have moved 1.0 Å off their sites, and two S have formed a bond of 2.15 Å.", "With self-interaction taken out, the study in r²SCAN traps a hole 0.81 eV from the valence-band top, at a charge of 0. Methods can differ by half an eV or more on such a carrier, even on one structure.", "Much of the conduction-band bottom lies on Th, whose 5f levels r²SCAN+rVV10 misplaces, so the defect's levels are less sure than usual.", "No starting structure put a second hole into the first one's distortion, so a state with two may lie lower than any here, which would deepen its level or add one."], "on_the_method": {"known_error": "This sort of defect wasn't checked systematically, but donors' levels deeper than 0.1 eV were 0.4 eV from measured ones on average, and anion vacancies' 0.2 eV."}}, "run_times": {"this_property": ["Our DFT code, r²SCAN DFPT permittivity and Born charges with their ground state (8 atoms, 60 k-points, further k-points of its own for the field's response): 18 s on 16 vCPUs (Intel Xeon).", "Our DFT code, RPA@r²SCAN dielectric matrix at one q-point with its ground state (8 atoms, 2 k-points, 1,004 empty bands, 150 eV screening cutoff): 15 s on 16 vCPUs (Intel Xeon).", "Our DFT code, DD-RSH-CAM single point (8 atoms, 48 k-points): 75 s on 16 vCPUs (Intel Xeon).", "Our DFT code, DD-RSH-CAM's screened stand-in single point with band energies (8 atoms, 48 k-points, bands at 4 k-points): 2.2 min on 16 vCPUs (Intel Xeon).", "Our DFT code, r²SCAN single point, 2 runs (8 atoms): 8 s (36 k-points) and 12 s (168 k-points) on 4 vCPUs.", "Our DFT code, r²SCAN single point with band energies, 3 runs (8 atoms): from 12 s (36 k-points, bands at 30 k-points) to 15 s (36 k-points, bands at 108 k-points) on 4 vCPUs, summing to 40 s.", "Our DFT code, HSE06 single point with band energies (8 atoms, 48 k-points, bands at 4 k-points): 67 s on 16 vCPUs (Intel Xeon).", "Our DFT code, r²SCAN DFPT Γ-point phonons, permittivity and Born charges with their ground state (8 atoms, 60 k-points, further k-points of its own for the field's response): 36 s on 16 vCPUs (Intel Xeon).", "pydefect, finite-size charge corrections, 23 runs: 2 to 4 s each on 4 vCPUs (AMD EPYC), summing to 59 s.", "Its runs, timed or not, include those on the perfect crystal, and the semilocal search for the defect's structures."]}}